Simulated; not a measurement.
{"material": "amorphous SiO₂/largely crystalline HfO₂ with an oxide layer of 50% Sc and 50% Zr", "family": "dipole layers between amorphous silica and largely crystalline hafnia", "design": {"dopant": "Sc", "codopant": "Zr", "share": 50}, "added_cations_1e14_per_cm2": {"Sc": 3.63, "Zr": 3.63}, "method": "Learned potentials made this structure. NEP89 quenched the two films, and PET-MAD relaxed them, and then, with every mass set to 25 u, melted the middle of the stack at 5000 K, held it at 3200 K for 4.5 ps, cooled it to 1400 K in 9 ps and then to 100 K, and relaxed it. r²SCAN at 500 eV (PAW, Γ point, dipole correction) then relaxed it for up to 12 steps, towards 0.12 eV/Å. Atoms tagged 0 stayed where the potentials put them, and those tagged 2 moved as one body. The undoped stacks' and crystalline oxides' values were calculated beforehand in the DFT code, with the same PAW files. A threshold shift is the vacuum step of a blank, which is the same stack with a layer of HfO₂, less this stack's.", "check_against_measurements": "This method missed its check: for six elements, differences between mean shifts were 0.32 V off, where 0.25 was allowed and predicting no change gives 0.44. That supports a large change's direction, and not its size. The other quantities are unchecked. Measured with Sc alone, in other stacks: −0.05 V for a whole film of its oxide, with fixed charge taken out (Adachi et al., ECS Transactions 11(4), 157, 2007). No measured shift was compared for Zr.", "limits": "There is no silicon channel, gate metal or fixed charge, and the layer was put at the interface by hand. The potentials have no explicit long-range electrostatics. PET-MAD's energies favour large dipoles more than r²SCAN's do, so it probably exaggerates differences between layers. The slab's free faces can set its gap. The melt's height is fixed by an assumed volume for each oxide, which the added thickness mostly repeats.", "note": "This is one small glass. Its step scatters from glass to glass by 0.6 to 1.2 V, depending on the layer, so only the mean of many is a prediction. A state's shares are as the DFT code divides it among the atoms, and another division would give other shares.", "zero_of_the_shifts": "The blank only adds HfO₂ to HfO₂, which should shift nothing, yet its vacuum step lies 0.26 ± 0.05 V from that of the stack with no layer, for an unknown cause. So the zero of these shifts is unsure by about that much, and those from the blank were mostly more negative than the measured ones. This layer's mean shift is negative from the blank and positive from the stack with no layer, so the calculation doesn't show which way it moves a threshold.", "threshold_shift_of_all_cells_V": {"mean": -0.01, "standard_error": 0.059, "cells": 127, "mean_from_the_stack_with_no_layer": 0.251}, "r2SCAN": {"vacuum_step_hafnia_less_silica_eV": -1.449, "slab_gap_eV": 3.98, "highest_filled_state_shares": {"Si": 0.0, "O": 0.95, "Hf": 0.04, "Sc": 0.0, "Zr": 0.0}, "lowest_empty_state_shares": {"Si": 0.01, "O": 0.39, "Hf": 0.48, "Sc": 0.07, "Zr": 0.06}, "threshold_shift_V": -0.573, "largest_force_left_eV_per_angstrom": 0.102, "dopants": {"Sc": {"effective_coordination_number": 4.67, "oxygen_bond_angstrom": 2.049, "share_of_its_oxygens_on_Si": 0.27, "share_of_its_oxygens_on_Hf": 0.67}, "Zr": {"effective_coordination_number": 5.06, "oxygen_bond_angstrom": 2.06, "share_of_its_oxygens_on_Si": 0.53, "share_of_its_oxygens_on_Hf": 0.47}}, "Si_O_Si_bridges": 42, "oxygens_on_one_Si": 13, "O_O_bonds": 0}, "structure_from_the_learned_potentials": {"cell_angstrom": [10.5, 10.5, 29.0], "elements": "Si O O Si O O Si O O O O O O O O O O O Si Si O Si O O O O Si Si O O Si O O Si Si O Si O Si Si O O O O Si Si O O O O O O O Si Si O O O Si Si Si O O Si O O O Si O O O Si O Hf Hf O Hf O O O Hf O O Hf O O O O O O Hf Hf Hf O O O O Hf O Hf Hf O O Hf Hf O O Hf O Hf Hf O Hf O Hf O Hf O O O O O Hf O O Hf O O O Hf O O O O O O O O O O O Hf O Hf O Sc O O Zr Sc O O O O Sc Zr O O O O Zr Sc O O Zr O", "tags": "1101100101110010011011110110010001000101000001111001001000110110100010101112221221122122211212112222111212211222211211112211221211212112212211121111111111111111111111", "positions_angstrom": [[4.808, 10.086, 11.613], [3.827, 6.753, 9.886], [6.627, 9.704, 5.475], [9.375, 0.017, 10.456], [9.039, 7.803, 13.404], [6.718, 4.893, 7.669], [4.509, 2.993, 8.382], [5.885, 2.93, 9.237], [7.6, 8.615, 7.767], [9.365, 0.608, 11.974], [5.386, 5.87, 11.742], [7.998, 9.732, 10.083], [5.556, 5.339, 5.332], [1.045, 4.351, 5.992], [4.237, 10.085, 10.046], [8.348, 3.036, 8.332], [1.243, 9.675, 5.606], [7.546, 4.755, 10.208], [8.484, 4.142, 11.391], [0.204, 8.68, 6.382], [2.828, 4.689, 11.824], [6.468, 2.056, 12.759], [3.753, 10.301, 12.79], [1.191, 7.146, 9.993], [4.457, 6.346, 7.451], [5.209, 3.061, 13.013], [5.303, 7.133, 10.775], [7.862, 9.688, 6.552], [9.864, 2.401, 6.295], [9.829, 3.749, 10.545], [4.021, 10.445, 8.491], [7.293, 3.114, 5.884], [2.915, 6.08, 5.358], [0.177, 2.578, 9.78], [3.371, 5.82, 8.514], [4.822, 3.277, 6.802], [7.117, 3.914, 8.912], [0.064, 9.412, 10.488], [1.555, 5.878, 6.248], [9.648, 6.342, 13.396], [3.652, 4.265, 8.931], [3.831, 10.454, 5.371], [1.917, 5.953, 7.829], [3.85, 1.557, 8.581], [6.113, 4.17, 6.33], [0.234, 1.473, 12.472], [6.515, 7.397, 9.752], [5.113, 3.502, 16.306], [7.038, 1.718, 14.271], [1.891, 1.73, 6.224], [5.171, 9.845, 7.51], [1.046, 0.234, 13.106], [8.015, 0.734, 7.04], [0.844, 2.901, 6.729], [9.502, 5.096, 16.316], [9.223, 9.119, 5.874], [2.683, 10.059, 7.656], [0.941, 3.118, 8.342], [0.117, 8.171, 9.439], [7.779, 8.287, 9.315], [2.395, 0.167, 6.169], [10.147, 2.445, 13.627], [5.993, 0.717, 11.892], [8.362, 2.306, 6.861], [1.009, 2.049, 11.126], [4.749, 7.971, 5.452], [0.517, 7.113, 5.991], [4.431, 6.442, 5.837], [9.153, 7.441, 9.478], [0.293, 8.938, 7.989], [9.794, 1.226, 9.439], [5.069, 9.499, 5.911], [2.168, 7.537, 19.336], [0.436, 1.937, 19.118], [8.746, 0.192, 18.025], [3.662, 9.042, 21.849], [4.78, 7.294, 22.138], [6.144, 0.291, 23.61], [4.954, 7.239, 20.006], [3.661, 5.548, 21.849], [4.777, 0.293, 22.135], [10.2, 7.25, 19.96], [5.354, 1.882, 18.245], [7.443, 9.037, 23.239], [3.662, 2.045, 21.848], [2.028, 0.179, 18.96], [8.912, 5.54, 21.85], [6.189, 2.037, 21.652], [8.587, 0.287, 23.66], [2.919, 7.204, 16.411], [3.731, 7.106, 18.16], [2.194, 9.041, 23.242], [1.007, 5.634, 19.422], [3.338, 3.795, 23.662], [2.611, 2.528, 17.844], [10.121, 5.943, 14.986], [8.587, 3.786, 23.659], [4.777, 3.796, 22.136], [8.592, 7.289, 23.666], [7.44, 2.036, 23.236], [3.88, 0.423, 18.193], [4.632, 8.976, 18.08], [5.077, 3.854, 20.038], [2.192, 2.043, 23.238], [8.893, 7.432, 18.226], [0.896, 3.794, 23.611], [8.914, 9.037, 21.849], [0.931, 9.105, 19.546], [5.694, 5.698, 14.575], [10.031, 7.289, 22.141], [10.027, 3.788, 22.136], [0.943, 9.032, 21.658], [7.442, 5.538, 23.239], [10.177, 0.207, 20.005], [6.185, 9.036, 19.485], [3.344, 7.296, 23.668], [1.972, 3.234, 15.982], [8.879, 2.082, 19.093], [0.693, 6.427, 12.871], [4.809, 0.074, 20.026], [6.19, 9.035, 21.654], [6.15, 7.289, 23.612], [6.889, 2.254, 19.575], [7.368, 4.127, 18.877], [6.146, 3.792, 23.61], [2.192, 5.544, 23.241], [7.349, 0.232, 19.576], [0.939, 2.037, 21.654], [7.516, 7.217, 19.663], [1.946, 6.76, 14.77], [6.19, 5.539, 21.654], [4.224, 0.419, 16.178], [0.94, 5.537, 21.656], [0.266, 3.834, 19.856], [9.336, 0.051, 15.21], [3.338, 0.295, 23.66], [8.911, 2.036, 21.846], [0.06, 3.74, 16.236], [0.9, 7.288, 23.617], [0.896, 0.293, 23.611], [7.616, 1.34, 16.821], [6.34, 5.588, 19.64], [2.759, 5.184, 18.544], [10.028, 0.288, 22.136], [3.24, 6.912, 13.289], [2.653, 10.399, 14.365], [2.706, 4.744, 14.901], [8.177, 6.213, 16.754], [4.395, 4.872, 13.19], [5.818, 1.617, 15.973], [10.393, 1.358, 17.28], [10.327, 5.808, 17.698], [8.822, 5.214, 12.572], [10.152, 9.01, 17.98], [4.221, 3.727, 18.21], [6.45, 5.032, 16.145], [7.658, 2.873, 11.971], [5.31, 5.73, 17.829], [8.255, 4.033, 15.778], [5.214, 8.491, 11.656], [2.237, 6.447, 11.564], [10.125, 9.431, 13.859], [1.349, 8.703, 14.676], [2.149, 1.717, 14.94], [9.174, 1.992, 15.405], [7.562, 8.951, 17.844]]}, "structure_after_r2SCAN": {"cell_angstrom": [10.5, 10.5, 29.0], "elements": "Si O O Si O O Si O O O O O O O O O O O Si Si O Si O O O O Si Si O O Si O O Si Si O Si O Si Si O O O O Si Si O O O O O O O Si Si O O O Si Si Si O O Si O O O Si O O O Si O Hf Hf O Hf O O O Hf O O Hf O O O O O O Hf Hf Hf O O O O Hf O Hf Hf O O Hf Hf O O Hf O Hf Hf O Hf O Hf O Hf O O O O O Hf O O Hf O O O Hf O O O O O O O O O O O Hf O Hf O Sc O O Zr Sc O O O O Sc Zr O O O O Zr Sc O O Zr O", "tags": "1101100101110010011011110110010001000101000001111001001000110110100010101112221221122122211212112222111212211222211211112211221211212112212211121111111111111111111111", "positions_angstrom": [[4.842, 10.002, 11.551], [3.831, 6.754, 9.858], [6.627, 9.704, 5.475], [9.348, -0.023, 10.408], [8.988, 7.71, 13.358], [6.718, 4.893, 7.669], [4.509, 2.993, 8.382], [5.881, 2.941, 9.245], [7.6, 8.615, 7.767], [9.35, 0.56, 11.923], [5.358, 5.757, 11.646], [7.974, 9.683, 10.07], [5.556, 5.339, 5.332], [1.045, 4.351, 5.992], [4.228, 10.012, 10.016], [8.348, 3.036, 8.332], [1.243, 9.675, 5.606], [7.585, 4.766, 10.18], [8.51, 4.078, 11.318], [0.204, 8.68, 6.382], [2.784, 4.596, 11.698], [6.512, 1.964, 12.604], [3.781, 10.228, 12.708], [1.21, 7.145, 9.903], [4.457, 6.346, 7.451], [5.25, 2.956, 12.865], [5.315, 7.064, 10.746], [7.862, 9.688, 6.552], [9.864, 2.401, 6.295], [9.874, 3.707, 10.511], [4.021, 10.445, 8.491], [7.293, 3.114, 5.884], [2.915, 6.08, 5.358], [0.188, 2.522, 9.741], [3.371, 5.82, 8.514], [4.822, 3.277, 6.802], [7.117, 3.914, 8.912], [0.039, 9.378, 10.471], [1.555, 5.878, 6.248], [9.648, 6.278, 13.256], [3.652, 4.265, 8.931], [3.831, 10.454, 5.371], [1.917, 5.953, 7.829], [3.85, 1.557, 8.581], [6.113, 4.17, 6.33], [0.267, 1.358, 12.383], [6.516, 7.331, 9.713], [5.127, 3.286, 15.948], [7.117, 1.6, 14.094], [1.891, 1.73, 6.224], [5.171, 9.845, 7.51], [1.015, 0.106, 13.052], [8.015, 0.734, 7.04], [0.844, 2.901, 6.729], [9.55, 4.907, 16.032], [9.223, 9.119, 5.874], [2.683, 10.059, 7.656], [0.941, 3.118, 8.342], [0.103, 8.151, 9.413], [7.77, 8.24, 9.299], [2.395, 0.167, 6.169], [10.2, 2.342, 13.53], [6.037, 0.62, 11.774], [8.362, 2.306, 6.861], [1.034, 1.947, 11.053], [4.749, 7.971, 5.452], [0.517, 7.113, 5.991], [4.431, 6.442, 5.837], [9.15, 7.404, 9.455], [0.293, 8.938, 7.989], [9.778, 1.188, 9.395], [5.069, 9.499, 5.911], [2.314, 7.235, 19.041], [0.624, 1.673, 18.755], [8.929, -0.082, 17.539], [3.812, 8.759, 21.432], [4.929, 7.011, 21.721], [6.294, 0.008, 23.194], [5.094, 6.96, 19.608], [3.81, 5.264, 21.433], [4.927, 0.01, 21.719], [10.322, 7.002, 19.569], [5.364, 1.621, 17.863], [7.593, 8.753, 22.822], [3.812, 1.762, 21.431], [2.148, -0.118, 18.585], [9.062, 5.257, 21.433], [6.338, 1.754, 21.235], [8.737, 0.004, 23.244], [2.941, 7.192, 16.16], [3.848, 6.863, 17.819], [2.344, 8.758, 22.826], [1.132, 5.379, 19.042], [3.488, 3.512, 23.245], [2.63, 2.278, 17.574], [10.222, 5.805, 14.778], [8.737, 3.502, 23.243], [4.927, 3.512, 21.719], [8.742, 7.006, 23.25], [7.589, 1.753, 22.82], [3.984, 0.109, 17.862], [4.802, 8.705, 17.693], [5.205, 3.628, 19.631], [2.341, 1.76, 22.821], [9.01, 7.204, 17.862], [1.045, 3.51, 23.195], [9.064, 8.753, 21.432], [1.051, 8.812, 19.143], [5.642, 5.605, 14.38], [10.181, 7.005, 21.724], [10.177, 3.505, 21.72], [1.092, 8.749, 21.242], [7.592, 5.254, 22.822], [10.31, -0.093, 19.582], [6.352, 8.777, 19.08], [3.493, 7.012, 23.252], [2.026, 3.122, 15.752], [9.094, 1.844, 18.727], [0.647, 6.424, 12.658], [4.964, -0.214, 19.634], [6.34, 8.752, 21.238], [6.3, 7.006, 23.195], [7.103, 1.955, 19.016], [7.466, 3.884, 18.356], [6.295, 3.508, 23.193], [2.341, 5.26, 22.825], [7.517, -0.045, 19.143], [1.088, 1.754, 21.237], [7.641, 6.965, 19.285], [1.905, 6.69, 14.603], [6.34, 5.255, 21.237], [4.232, 0.17, 15.847], [1.09, 5.254, 21.239], [0.442, 3.569, 19.473], [9.186, -0.132, 15.247], [3.488, 0.011, 23.244], [9.061, 1.753, 21.429], [0.076, 3.544, 16.007], [1.05, 7.005, 23.2], [1.046, 0.01, 23.194], [7.624, 1.33, 16.732], [6.474, 5.319, 19.231], [2.808, 4.927, 18.023], [10.178, 0.004, 21.72], [3.216, 6.858, 13.141], [2.673, 10.296, 14.261], [2.703, 4.68, 14.706], [8.228, 5.992, 16.434], [4.324, 4.719, 13.054], [5.832, 1.402, 15.708], [10.564, 1.15, 16.876], [10.399, 5.592, 17.381], [8.806, 5.117, 12.523], [10.317, 8.721, 17.547], [4.293, 3.455, 17.867], [6.498, 4.814, 15.814], [7.692, 2.774, 11.811], [5.386, 5.479, 17.468], [8.326, 3.877, 15.391], [5.264, 8.42, 11.625], [2.239, 6.389, 11.443], [10.05, 9.339, 13.815], [1.265, 8.602, 14.565], [2.348, 1.724, 14.601], [9.203, 1.925, 15.243], [7.703, 8.702, 17.424]]}, "run_times": ["melt and quench of 2 cells with the learned potential PET-MAD, 64 runs (166 atoms): 2,042 to 5,586 s each on 4 vCPUs (AMD EPYC, Intel Xeon).", "r²SCAN relaxation, 128 runs (166 atoms): 121 to 901 s each on 16 vCPUs (AMD EPYC, Intel Xeon).", "HSE06 single point, 4 runs (166 atoms): 577 to 1,641 s each on 16 vCPUs (AMD EPYC, Intel Xeon)."]}